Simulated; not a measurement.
{"material": "Fm-3m LaMg₃(100) on Fm-3m PaAs(100)", "family": "joints between two conductors", "design": {"substrate": "PaAs", "film": "LaMg3", "fit": 1}, "method": "One abrupt interface between two stoichiometric slabs in vacuum, at 0 K, with the film strained to the substrate. Indices are on the axes of each space group's standard setting. Each crystal was relaxed beforehand in r²SCAN+rVV10 in VASP. The learned potential PET-MAD ranked its faces and endings, and with D3 chose the arrangement, and but for magnetic metals and some other magnets set the film's thinning and inner displacements and each slab's far face, which DFT holds as they are. r²SCAN+rVV10 in our DFT code (PAW, 480 eV, dipole correction) relaxed up to 6 Å on each side of the interface, and the same atoms of each slab alone, for up to three pairs of endings. The values are those of the pair with the highest work of separation less the cost of its two cuts, which is the potential's less what the bare slabs gain in DFT.", "check_against_measurements": {"summary": "The works were compared with published values for 30 pairs. The 6 pairs of solid elements, whose values rest on estimated surface energies, were 0.27 J/m² off (root mean square), but the 24 of a metal on a carbide, nitride or boride, mostly measured as liquid drops and then raised by 28% (the median by which the solid metals' calculated surface energies exceed their liquids' measured surface tensions), were 1.3 J/m² too high on average, and their differences hardly beat predicting none (1.15 against 1.26 J/m²). The work functions of 41 faces, nearly all of elements, were 0.31 eV off, and 0.11 eV too low on average. Works between other compounds, and the distance, are unchecked. About a fifth of the library was added after this comparison: most of its magnets, ordered alloys and semimetals, every crystal of over 24 atoms, and those with Pr, Nd or a noble gas.", "properties": {"work of separation": {"bar": "missed, with an error in a change of 1.18 J/m², against a bar of 0.45 and 1.44 for predicting no change", "least_change_taken_as_resolved": "1.45 J/m²"}, "contact potential": {"bar": "missed, with an error in a change of 0.41 eV, against a bar of 0.30 and 0.82 for predicting no change", "least_change_taken_as_resolved": "0.45 eV"}}}, "warnings": ["Nothing tests how far the two crystals would react in time, or whether this interface could be grown. Other faces, endings or oxygen contents can give very different values."], "substrate": {"formula": "PaAs", "space_group": "Fm-3m", "lattice_lengths_A": [5.767, 5.767, 5.767], "face": "(100)", "cells_in_the_ending": 1, "outer_planes_before_relaxing": "PaAs, PaAs at 2.9 Å", "on_the_relaxed_bare_face": "each element's outermost atom lies at a depth of 0.0 Å for As and 0.4 Å for Pa", "bare_work_function_eV": 3.29}, "film": {"formula": "LaMg3", "space_group": "Fm-3m", "lattice_lengths_A": [7.47, 7.47, 7.47], "face": "(100)", "cells_in_the_ending": 1, "outer_planes_before_relaxing": "LaMg, Mg₂ at 1.9 Å", "on_the_relaxed_bare_face": "each element's outermost atom lies at a depth of 0.0 Å for La and 0.2 Å for Mg", "note": "The lattice lengths are the unstrained crystal's, and the bare levels the strained film's.", "bare_work_function_eV": 3.21}, "fit": "5 cells of LaMg₃(100) on 8 of PaAs(100), with [031] along [001], in 133.1 Å² and 144 atoms; the film is strained by −2.3% and −2.3% in the plane and +2.6% along its normal", "values": {"work_of_separation_J_per_m2": 1.4, "shortest_distance_across_A": 2.72, "contact_potential_eV": -0.09}, "standard_errors": {}, "definitions": {"work_of_separation_J_per_m2": "The energy to part the interface into two relaxed slabs, with the film still strained.", "shortest_distance_across_A": "The shortest distance between an atom of the substrate and one of the film.", "contact_potential_eV": "The film's work function less the substrate's, on the bare faces that join."}, "search": ["the learned potential PET-MAD, with D3's dispersion, relaxed 32 placings of 2 pairs of endings, and has a work of separation of 1.65 J/m² for this one", "PaAs ends, before relaxing and in one cell of its face, in PaAs, PaAs at 2.9 Å", "LaMg₃ ends, before relaxing and in one cell of its face, in LaMg, Mg₂ at 1.9 Å"], "other_endings": ["in the same DFT with LaMg₃ ending in Mg₂, LaMg at 1.9 Å, which ranks 0.19 J/m² behind: contact potential +0.02 eV and work of separation 1.21 J/m², with a bare work function of 3.32 eV for LaMg₃ and Mg–As nearest across (its joined cell's furthest atom, of Mg, moved 1.26 Å; less sure, for a rearranged joined cell)"], "bonding": "shortest distance across 2.72 Å (Mg–As, the film's atom first); contacts within 1.17 times their covalent radii and 0.7 Å of both atoms' shortest: Mg–As 0.8 per nm² at 2.72 Å, La–As 6.0 per nm² at 2.91–3.55 Å, La–Pa 4.5 per nm² at 2.94–3.82 Å, Mg–Pa 3.8 per nm² at 3.35–3.72 Å", "structure": {"cell_A": [[8.156, 8.156, 0.0], [-8.156, 8.156, 0.0], [0.0, 0.0, 38.4]], "symbols": "Pa As Pa As Pa As Pa As Pa As Pa As Pa As Pa As Pa As Pa As Pa As Pa As Pa As Pa As Pa As Pa As Pa As Pa As Pa As Pa As Pa As Pa As Pa As Pa As Pa As Pa As Pa As Pa As Pa As Pa As Pa As Pa As Mg Mg La Mg Mg Mg La Mg Mg Mg La Mg Mg Mg La Mg Mg Mg La Mg Mg Mg La Mg Mg Mg La Mg Mg Mg La Mg Mg Mg La Mg Mg Mg La Mg Mg Mg La Mg Mg Mg La Mg Mg Mg La Mg Mg Mg La Mg Mg Mg La Mg Mg Mg La Mg Mg Mg La Mg Mg Mg La Mg Mg Mg La Mg Mg Mg La Mg", "substrate_atoms": 64, "positions_from_the_learned_potential_A": [[-2.03, 6.09, 7.12], [4.08, 12.2, 6.75], [-4.07, 4.08, 9.75], [-2.03, 6.12, 9.86], [-2.02, 6.12, 12.75], [-4.08, 4.1, 12.58], [-4.02, 4.08, 15.36], [-2.08, 6.16, 15.78], [-2.03, 10.17, 7.12], [-4.07, 8.13, 6.75], [-4.07, 8.16, 9.75], [-2.03, 10.2, 9.86], [-2.03, 10.21, 12.75], [-4.07, 8.16, 12.6], [-3.96, 8.32, 15.38], [-1.93, 10.31, 15.79], [-6.11, 10.17, 7.12], [0.0, 16.28, 6.75], [-8.15, 8.16, 9.75], [-6.11, 10.2, 9.86], [-6.1, 10.21, 12.72], [-0.01, 0.03, 12.61], [-8.04, 8.16, 15.41], [2.1, 2.11, 15.69], [2.05, 6.09, 7.12], [0.0, 4.05, 6.75], [0.01, 4.08, 9.75], [2.05, 6.12, 9.86], [2.06, 6.14, 12.77], [0.02, 4.1, 12.63], [-0.08, 4.0, 15.43], [1.96, 6.06, 15.83], [2.05, 10.17, 7.12], [0.0, 8.13, 6.75], [0.01, 8.16, 9.75], [2.05, 10.2, 9.86], [2.05, 10.19, 12.66], [-0.0, 8.16, 12.59], [0.03, 8.18, 15.38], [2.05, 10.24, 15.51], [2.05, 14.25, 7.12], [0.0, 12.2, 6.75], [0.01, 12.23, 9.75], [-6.11, 6.12, 9.86], [-6.12, 6.14, 12.67], [0.0, 12.24, 12.59], [0.05, 12.35, 15.38], [-6.01, 6.18, 15.54], [-2.03, 14.25, 7.12], [-4.07, 12.2, 6.75], [-4.07, 12.23, 9.75], [-2.03, 14.27, 9.86], [-2.02, 14.28, 12.78], [4.08, 4.1, 12.55], [4.11, 4.16, 15.3], [6.15, 6.2, 15.91], [6.13, 10.17, 7.12], [4.08, 8.13, 6.75], [4.09, 8.16, 9.75], [-2.03, 2.04, 9.86], [-2.03, 2.07, 12.71], [4.1, 8.16, 12.58], [4.0, 8.12, 15.37], [6.07, 10.11, 15.63], [2.39, 12.81, 31.65], [-2.51, 6.27, 31.65], [-3.32, 3.83, 29.62], [-4.95, 7.09, 29.62], [-2.51, 6.28, 27.72], [2.39, 12.8, 27.72], [-4.96, 7.09, 25.85], [-3.33, 3.83, 25.85], [2.38, 12.8, 23.94], [-2.51, 6.28, 23.94], [-3.28, 3.79, 22.06], [-4.95, 7.13, 22.08], [-2.48, 6.29, 20.32], [2.41, 12.83, 20.34], [-4.81, 6.75, 18.11], [-3.31, 3.73, 18.59], [-0.88, 3.02, 31.65], [2.39, 4.64, 31.65], [1.57, 2.2, 29.62], [-0.06, 5.46, 29.62], [2.39, 4.65, 27.72], [-0.87, 3.01, 27.72], [-0.06, 5.46, 25.85], [1.57, 2.2, 25.85], [-0.88, 3.01, 23.94], [2.38, 4.65, 23.94], [1.59, 2.18, 22.05], [-0.04, 5.44, 22.07], [2.43, 4.58, 20.06], [-0.8, 3.01, 20.1], [-0.23, 5.62, 18.12], [1.51, 2.18, 18.26], [0.76, 7.91, 31.65], [4.02, 9.54, 31.65], [3.2, 7.09, 29.62], [1.57, 10.35, 29.62], [4.02, 9.54, 27.72], [0.76, 7.91, 27.72], [1.57, 10.36, 25.85], [3.2, 7.09, 25.85], [0.75, 7.91, 23.94], [4.01, 9.54, 23.94], [3.12, 7.06, 22.04], [1.55, 10.35, 22.09], [4.02, 9.48, 20.26], [0.67, 7.9, 20.15], [1.6, 10.42, 18.35], [3.07, 7.11, 18.44], [5.65, 6.28, 31.65], [-7.4, 7.9, 31.65], [-0.06, 13.62, 29.62], [6.46, 8.72, 29.62], [-7.4, 7.91, 27.72], [5.65, 6.28, 27.72], [6.46, 8.72, 25.85], [-0.06, 13.62, 25.85], [5.64, 6.28, 23.94], [-7.41, 7.91, 23.94], [-0.07, 13.66, 22.06], [6.49, 8.71, 22.06], [-7.34, 7.95, 20.03], [5.59, 6.23, 20.3], [6.28, 8.6, 18.16], [0.0, 13.65, 18.51], [-4.14, 9.54, 31.65], [-0.88, 11.17, 31.65], [-1.69, 8.72, 29.62], [-3.32, 11.98, 29.62], [-0.87, 11.17, 27.72], [-4.13, 9.54, 27.72], [-3.33, 11.99, 25.85], [-1.7, 8.72, 25.85], [-4.14, 9.54, 23.94], [-0.88, 11.17, 23.94], [-1.71, 8.77, 22.06], [-3.36, 11.97, 22.1], [-0.95, 11.23, 20.21], [-4.17, 9.54, 19.98], [-3.05, 12.18, 17.99], [-1.72, 8.81, 18.33]], "relaxed_positions_A": [[-2.03, 6.09, 7.12], [4.08, 12.2, 6.75], [-4.07, 4.08, 9.75], [-2.03, 6.12, 9.86], [-2.01, 6.12, 12.75], [-4.05, 4.08, 12.63], [-3.97, 4.06, 15.48], [-1.96, 6.09, 15.74], [-2.03, 10.17, 7.12], [-4.07, 8.13, 6.75], [-4.07, 8.16, 9.75], [-2.03, 10.2, 9.86], [-2.03, 10.21, 12.77], [-4.06, 8.15, 12.62], [-3.92, 8.24, 15.44], [-1.95, 10.29, 15.78], [-6.11, 10.17, 7.12], [0.0, 16.28, 6.75], [-8.15, 8.16, 9.75], [-6.11, 10.2, 9.86], [-6.1, 10.19, 12.72], [0.01, -0.01, 12.63], [-8.03, 8.11, 15.46], [2.13, 2.02, 15.68], [2.05, 6.09, 7.12], [0.0, 4.05, 6.75], [0.01, 4.08, 9.75], [2.05, 6.12, 9.86], [2.05, 6.12, 12.76], [0.02, 4.09, 12.61], [0.02, 3.96, 15.42], [1.98, 6.09, 15.81], [2.05, 10.17, 7.12], [0.0, 8.13, 6.75], [0.01, 8.16, 9.75], [2.05, 10.2, 9.86], [2.06, 10.19, 12.68], [0.01, 8.17, 12.62], [0.03, 8.17, 15.46], [2.08, 10.23, 15.53], [2.05, 14.25, 7.12], [0.0, 12.2, 6.75], [0.01, 12.23, 9.75], [-6.11, 6.12, 9.86], [-6.09, 6.12, 12.71], [0.02, 12.23, 12.62], [0.06, 12.32, 15.44], [-5.97, 6.13, 15.6], [-2.03, 14.25, 7.12], [-4.07, 12.2, 6.75], [-4.07, 12.23, 9.75], [-2.03, 14.27, 9.86], [-2.03, 14.26, 12.79], [4.09, 4.08, 12.57], [4.08, 4.13, 15.36], [6.16, 6.16, 15.88], [6.13, 10.17, 7.12], [4.08, 8.13, 6.75], [4.09, 8.16, 9.75], [-2.03, 2.04, 9.86], [-2.02, 2.03, 12.72], [4.1, 8.16, 12.61], [4.05, 8.11, 15.44], [6.15, 10.09, 15.63], [2.36, 12.81, 31.9], [-2.54, 6.28, 31.9], [-3.35, 3.84, 29.87], [-4.99, 7.1, 29.87], [-2.54, 6.29, 27.97], [2.36, 12.81, 27.97], [-4.99, 7.1, 26.1], [-3.36, 3.84, 26.1], [2.35, 12.81, 24.19], [-2.54, 6.29, 24.19], [-3.31, 3.81, 22.28], [-4.99, 7.13, 22.28], [-2.56, 6.3, 20.48], [2.36, 12.77, 20.51], [-4.98, 6.81, 18.33], [-3.35, 3.8, 18.76], [-0.91, 3.03, 31.9], [2.35, 4.65, 31.9], [1.54, 2.21, 29.87], [-0.09, 5.47, 29.87], [2.36, 4.66, 27.97], [-0.9, 3.02, 27.97], [-0.1, 5.47, 26.1], [1.54, 2.21, 26.1], [-0.91, 3.02, 24.19], [2.35, 4.66, 24.19], [1.56, 2.2, 22.24], [-0.08, 5.46, 22.27], [2.42, 4.58, 20.21], [-0.84, 3.04, 20.3], [-0.26, 5.65, 18.31], [1.46, 2.18, 18.31], [0.73, 7.92, 31.9], [3.99, 9.55, 31.9], [3.17, 7.1, 29.87], [1.54, 10.36, 29.87], [3.99, 9.55, 27.97], [0.73, 7.92, 27.97], [1.54, 10.36, 26.1], [3.17, 7.1, 26.1], [0.72, 7.92, 24.19], [3.98, 9.55, 24.19], [3.11, 7.07, 22.24], [1.52, 10.36, 22.32], [3.95, 9.52, 20.44], [0.66, 7.98, 20.33], [1.59, 10.42, 18.39], [3.09, 7.14, 18.53], [5.62, 6.29, 31.9], [-7.43, 7.91, 31.9], [-0.09, 13.63, 29.87], [6.43, 8.73, 29.87], [-7.43, 7.92, 27.97], [5.62, 6.29, 27.97], [6.43, 8.73, 26.1], [-0.1, 13.63, 26.1], [5.61, 6.29, 24.19], [-7.44, 7.92, 24.19], [-0.09, 13.67, 22.27], [6.44, 8.73, 22.28], [-7.43, 7.97, 20.23], [5.58, 6.26, 20.44], [6.26, 8.71, 18.34], [-0.04, 13.69, 18.6], [-4.17, 9.55, 31.9], [-0.91, 11.18, 31.9], [-1.72, 8.73, 29.87], [-3.35, 11.99, 29.87], [-0.9, 11.18, 27.97], [-4.16, 9.55, 27.97], [-3.36, 12.0, 26.1], [-1.73, 8.73, 26.1], [-4.17, 9.55, 24.19], [-0.91, 11.18, 24.19], [-1.74, 8.76, 22.26], [-3.37, 11.99, 22.29], [-0.91, 11.21, 20.39], [-4.18, 9.59, 20.16], [-3.03, 12.17, 18.1], [-1.75, 8.77, 18.43]], "largest_force_eV_per_A": 0.037}, "run_times": ["structure search with the learned potential PET-MAD and D3 (144 atoms): 121 s on 16 vCPUs (Intel Xeon).", "r²SCAN+rVV10 relaxation of a slab in our DFT code, 4 runs (64 to 144 atoms): 1,520 to 7,599 s each on 16 vCPUs (Intel Xeon).", "r²SCAN+rVV10 single point of a slab in our DFT code, 2 runs (144 atoms): 1,045 to 2,693 s each on 60 vCPUs (AMD EPYC, Intel Xeon).", "r²SCAN+rVV10 single point of a slab in our DFT code (64 atoms): 1,287 s on 16 vCPUs (Intel Xeon).", "r²SCAN+rVV10 relaxation of a slab in our DFT code, 2 runs (80 atoms): 60 to 78 s each on 16 vCPUs (AMD EPYC, Intel Xeon).", "r²SCAN+rVV10 single point of a slab in our DFT code, 2 runs (80 atoms): 100 to 373 s each on 16 vCPUs (Intel Xeon).", "a step, with no result as it stopped with an error, 4 runs: 8 to 10 s each on 16 vCPUs (Intel Xeon)."]}